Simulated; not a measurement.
{"formula": "Zr3Ru4In", "space_group": "R-3m", "property": "surface energy and work function", "of": {"face": "(0 0 0 1)", "termination": "half a plane of In, with Ru at 1.02 Å beneath it as cut"}, "method": {"name": "r²SCAN on a slab", "program": "dft", "known_error": "In our r²SCAN tests, work functions were 0.2 eV too low on average and up to 0.7 (37 faces of 16 crystals), and five elements' mean surface energies within 21% of measurement; compounds' are untested."}, "notes": ["The surface stress is rough: in our test on one face of a metal, it went from 0.8 to 1.9 N/m with the mesh and the thickness.", "The cut leaves half of one plane on each side, and a face that ends in a whole plane can have very different values.", "The cut breaks 21.9 Ru–In (2.84 Å), 16.5 Zr–In (3.19 Å) and 11.0 Zr–Ru (2.79 Å) bonds per nm², for the two new faces together.", "The slab is bare and stoichiometric. A learned potential (PET-OMat) chose its cut and starting positions, from which r²SCAN relaxed it. A reconstruction may have been missed, and no other thickness was tried."], "values": {"surface_energy_J_per_m2": 2.21, "work_function_eV": 4.31, "tensile_surface_stress_averaged_over_directions_N_per_m": 2.0, "outer_atoms_move_out_from_slab_middle_A": {"In": -0.02}}, "structure": {"cell": {"a": 4.588, "c": 22.378}, "sites": [["Zr", "3a", 0, 0, 0], ["Zr", "6c", 0, 0, 0.246], ["Ru", "6c", 0, 0, 0.1213], ["Ru", "6c", 0, 0, 0.3731], ["In", "3b", 0, 0, 0.5]], "relaxed_in": "r²SCAN", "starting_structure": "a calculated one from the Alexandria database", "slab": {"atoms": 32, "thickness_A": 14.9, "surface_cell": {"a": 4.59, "b": 7.95, "gamma": 90.0}}}, "ground_state": {"method": "r²SCAN", "program": "dft", "energy_above_hull_meV_per_atom": 0, "magnetic_order": "none"}, "notes_on_the_results": {"notes": ["Another cut of this face gives 2.24 J/m², as the mean of its two sides."]}, "run_times": {"this_property": ["The learned potential PET-OMat, first guess at the structure, which DFT may not use (8 atoms): 7 s on 4 vCPUs (Intel Xeon).", "The learned potential PET-OMat, screening and relaxations of candidate slabs, 4 runs (at most 112 atoms): from 31 s (1 face) to 1.9 min (15 faces) on 16 vCPUs, summing to 3.7 min.", "r²SCAN relaxation in a fixed cell (16 atoms, 64 k-points, cell with vacuum, 5 steps): 44 s on 4 vCPUs (Intel Xeon 6975P-C).", "r²SCAN relaxation in a fixed cell (32 atoms, 40 k-points, cell with vacuum, 5 steps): 4 s on one H100 GPU.", "r²SCAN relaxation in a fixed cell, 5 runs (cell with vacuum): from 59 s (24 atoms, 40 k-points, 5 steps) to 2.1 min (24 atoms, 64 k-points, 7 steps) on 16 vCPUs, summing to 6.7 min.", "r²SCAN single point, 7 runs: from 27 s (8 atoms, 1,296 k-points) to 5.1 min (48 atoms, 48 k-points, cell with vacuum) on 4 vCPUs, summing to 21 min.", "r²SCAN single point, 5 runs: from 40 s (8 atoms, 1,512 k-points) to 1.9 min (24 atoms, 84 k-points, cell with vacuum) on 16 vCPUs (Intel Xeon), summing to 7.1 min.", "Together these used 6.2 vCPU-hours and 4 s of an H100.", "These runs were for 7 cuts of its faces together."]}}